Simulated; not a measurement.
{"formula": "RbGaCr2O8", "space_group": "C2/m", "property": "point defect", "of": {"defect": "Ni on Ga's site"}, "method": {"name": "r²SCAN supercell at one k-point, searched from several starting structures in PBEsol, corrected for its size, and set against HSE06's band edges", "program": "VASP 6.6.1, with our DFT code for the band edges and the permittivity, and pydefect 0.10.1 for the correction", "known_error": "Twenty-nine levels of Ti to Cu, nearly all in tetrahedral semiconductors, were 0.2 eV from measured ones on average, but both in gaps of over 3.5 eV were 0.8 too high; formation energies were 0.5 eV off for Schottky and Frenkel pairs, nearly all in halides, and a like calculation of neutral oxygen vacancies was 0.8 eV off."}, "notes": ["Charges from +1 to −3 were calculated, in a supercell of 48 atoms whose images lie 9.7 Å apart. There, at one mean-value k-point, away from Γ, VASP relaxed 22 defect structures with PBEsol, and then, with r²SCAN, the best at each charge that the defect held. A relaxation stops, often at its first step in the second functional, once it is predicted to gain under 4 meV more in the first or 8 meV in the second, and that gain is counted. One that runs out of steps may have up to 50 meV left. The size correction (after Kumagai and Oba) uses a static permittivity of 5.4 to 9.1 by axis.", "Where Ni has a partly filled d or f shell, its levels are less sure, since r²SCAN misplaces such a shell.", "Only the nearest neighbours are listed, so longer bonds may be left out. In such a compound of Cr, HSE06's gap may be too wide as well as too narrow, and the levels' depths err with it. The edges' error also passes into the formation energies of charged states, and of those with a shallow or localised carrier.", "The remaining notes are on the crystal's structure and ground state.", "In a chromate or an alkali metal's vanadate, the gap in r²SCAN can be too wide, as four were by 15 to 23% in our tests."], "caution": "Some of these results are doubtful; see the notes after them.", "values": {"host_band_gap_eV": 3.76, "stable_charges": [1, 0, -1], "transition_levels": [{"charges": "+1/0", "above_valence_band_eV": 1.14, "below_conduction_band_eV": 2.62}, {"charges": "0/-1", "above_valence_band_eV": 1.75, "below_conduction_band_eV": 2.01}], "formation_energy_with_fermi_level_at_valence_band_top_eV": {"+1": -0.33, "0": 0.81, "-1": 2.56}, "formation_energy_with_fermi_level_in_mid_gap_eV": 0.68, "growth_for_these_energies": {"chemical_potentials_from_elements_at_0_K_eV": {"Ni": -2.11, "Ga": -4.36}, "in_equilibrium_with": ["solid Ga₂O₃ from the Materials Project", "solid Rb₂Cr₂O₇ from the Materials Project", "solid RbCr₃O₈ from the Materials Project", "solid NiCrO₄ from the Materials Project"]}, "unpaired_electrons": {"+1": 0, "0": 1, "-1": 2}, "capture_of_a_carrier": {"charge_before": 0, "captures": "electron", "zero_phonon_line_eV": 2.01, "relaxation_energy_eV": 0.79, "mean_phonon_energy_meV": 81, "huang_rhys_factor": 9.7, "classical_barrier_to_nonradiative_capture_eV": 0.48, "emission_peak_if_radiative_eV": 1.22, "emission_width_at_300_K_eV": 0.62}}, "structure": {"cell": {"a": 8.59, "b": 5.442, "c": 8.035, "beta": 95.94}, "sites": [["Rb", "2a", 0, 0, 0], ["Ga", "2c", 0, 0, 0.5], ["Cr", "4i", 0.3771, 0, 0.695], ["O", "4i", 0.2278, 0, 0.5518], ["O", "4i", 0.3231, 0, 0.8794], ["O", "8j", 0.0159, 0.2491, 0.327]], "relaxed_in": "r²SCAN", "starting_structure": "a calculated one from the Materials Cloud three-dimensional crystals database, as copied in the data set Massive Atomic Diversity"}, "ground_state": {"method": "r²SCAN", "program": "our DFT code", "energy_above_hull_meV_per_atom": 0, "magnetic_order": "none"}, "notes_on_the_results": {"notes": ["Aligned by the mean electrostatic potential, HSE06's valence-band top lies 0.67 eV below r²SCAN's, and its conduction-band bottom 0.44 eV above r²SCAN's, whose gap is 2.65 eV with the supercell's settings. Unless it is said below, a deep level stays put while those edges move, so its depth changes by that edge's shift.", "At a charge of −1, with two unpaired electrons and 78% of the atoms' spin on one Ni, it has 6 O at 1.97 Å, where Ga had 6 O at 1.96 Å. At a charge of 0, with one unpaired electron and 68% of the atoms' spin on one Ni, it has 6 O at 1.87 to 1.99 Å, where Ga had 6 O at 1.96 Å. At a charge of +1, it has 6 O at 1.85 Å, where Ga had 6 O at 1.96 Å.", "By these energies the crystal can't form from O₂ at 1000 K and 1 bar (−1.10 eV for O), so the growth that needs the least of that gas is taken, whether or not it is the best.", "At a charge of 0 the defect can capture an electron from the conduction-band bottom, which frees 2.01 eV. The atoms then move, by 2.0 amu^½ Å in mass-weighted distance, and give 0.79 eV to phonons, so the emission peaks at 1.22 eV. Of that relaxation, 0.32 eV is the correction for the cell's size, mostly for the ions' polarisation beyond it. The motion and its forces are only those within the cell. By the forces that set off that motion, the phonons' mean energy is 81 meV, and so the Huang–Rhys factor is 9.7. That makes the band 0.60 eV wide at half its height in the cold, and 0.62 eV at 300 K. The two states' parabolas cross 0.48 eV up, which is the classical barrier to capture without light. Any error in HSE06's gap passes into these energies. Stiff modes rule the phonons' mean energy, so the Huang–Rhys factor is a lower bound. This isn't the light of a transition within Ni's own d or f shells, which wasn't calculated. The electron is taken from its band's edge, though by this method it first traps itself in this crystal, by 0.55 eV, which would lower the zero-phonon line by as much. In our tests in GaN, this method's emission peaks were 0.15 to 0.9 eV too low.", "With the Fermi level at the valence-band top, the formation energy is 11.97 eV at a charge of −3. By these runs that charge is never stable, and in a larger cell the defect may not keep it.", "With the Fermi level less than 0.33 eV above the valence-band top, or less than 1.20 eV below the conduction-band bottom, its energy is below zero, so it would form until it had pushed the Fermi level back."]}, "run_times": {"this_property": ["Our DFT code, r²SCAN single point (12 atoms, 48 k-points): 9 s on 4 vCPUs (Intel Xeon).", "Our DFT code, HSE06 single point with band energies (12 atoms, 63 k-points, bands at 5 k-points): 86 s on 16 vCPUs (AMD EPYC).", "Our DFT code, r²SCAN single point with band energies (12 atoms, 108 k-points, bands at 4 k-points): 12 s on 4 vCPUs (Intel Xeon).", "Our DFT code, r²SCAN DFPT Γ-point phonons, permittivity and Born charges with their ground state (12 atoms, 96 k-points, further k-points of its own for the field's response): 29 s on 16 vCPUs (AMD EPYC).", "pydefect, finite-size charge corrections, 28 runs: 1 to 3 s each on 4 vCPUs, summing to 61 s.", "Its runs, timed or not, include those on the perfect crystal, and any on an element, but not those behind its hull of competing phases."]}}